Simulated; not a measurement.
{"formula": "Sc2IrAl", "space_group": "P4/mmm", "property": "orbital make-up of the electronic states", "method": {"name": "r²SCAN, with Löwdin's projections of the states", "program": "our DFT code", "known_error": "In our tests on 61 crystals, our DFT code and VASP agreed within 0.05 eV on a centre and 1 point on a share nine times in ten, but another choice of orbitals often changes a share by 10 to 60% of itself, and typically moves a centre by 0.1 eV, or by 0.3 for an early metal's d and 0.7 for a metal's p."}, "notes": ["Our DFT code projects the states on free atoms' orbitals, made orthogonal by Löwdin's method, and our own script averages over energy, so counts and shares are approximate.", "A shell's centre is the mean energy of the middle 80% of its filled states, over all its element's atoms, and its marks are the means around their 10% and 90% points. Its count includes its share of the bonds, so a formally empty shell has one too.", "Energies are from the Fermi level, and states are counted down to −12 eV, or −17 for Sc 3d and Al 3p. A shell may have gaps between its marks, so its centre is a mean and needn't be a level. Weight in a distant band can pull a mark far out, and the centre too.", "Densities of states are of both spins, and are converged to about 5%, except beside narrow peaks and in dips. Those at the Fermi level are averaged over about 0.1 eV, so beside a steep edge they take in its tail.", "The rest of the states lies in shells that aren't named, such as most elements' outer s, or in no orbital, as between the atoms. Most metals' empty p shells aren't projected on, so their neighbours' counts and shares take in part of that weight.", "The d shell of Sc is wide enough to take in part of the neighbours' states, so its weight in the filled states and at the Fermi level can be too high.", "These states are calculated without spin–orbit coupling, which would split Ir 5d."], "structure": {"cell": {"a": 3.307, "c": 6.532}, "sites": [["Sc", "2g", 0, 0, 0.2347], ["Ir", "1c", 0.5, 0.5, 0], ["Al", "1d", 0.5, 0.5, 0.5]], "relaxed_in": "r²SCAN", "starting_structure": "a calculated one from the Alexandria database"}, "values": {"filled_shells": {"Sc 3d": {"electrons_per_atom": 1.9, "centre_eV": -2.52, "lower_mark_eV": -4.8, "upper_mark_eV": -0.5}, "Ir 5d": {"electrons_per_atom": 8.1, "centre_eV": -3.14, "lower_mark_eV": -4.3, "upper_mark_eV": -1.8}, "Al 3p": {"electrons_per_atom": 2.5, "centre_eV": -2.64, "lower_mark_eV": -5.7, "upper_mark_eV": -0.8}}, "states_at_the_fermi_level_per_eV_per_atom": 0.51, "mean_states_per_eV_per_atom_in_ranges_from_the_fermi_level": {"−1.5 to 0 eV": 0.44, "−0.3 to 0 eV": 0.5, "0 to 0.3 eV": 0.43, "0 to 1.5 eV": 0.83}, "shares_at_the_fermi_level_percent": {"Sc 3d": 41, "Ir 5d": 38, "Al 3p": 7, "the rest": 13}, "states_at_the_fermi_level_per_eV_per_atom_of_its_element": {"Sc 3d": 0.42, "Ir 5d": 0.78, "Al 3p": 0.15}}, "ground_state": {"method": "r²SCAN", "program": "our DFT code", "energy_above_hull_meV_per_atom": 80, "magnetic_order": "none"}, "notes_on_the_results": {"notes": ["Within 1.5 eV of the Fermi level the density of states, per eV and atom and averaged over about 0.1 eV, is highest (1.40) at +1.15 eV. Within 1.5 eV of the Fermi level it is lowest (0.27) at −0.45 eV."]}, "run_times": {"this_property": ["Our DFT code, r²SCAN single point with density of states (4 atoms, 726 k-points, 4,000-point k-mesh for the density of states): 14 s on 4 vCPUs (AMD EPYC)."]}}